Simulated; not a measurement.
{"formula": "K3CdCl5", "space_group": "I4/mcm", "property": "relaxed structure and formation energy", "method": {"name": "r²SCAN+rVV10", "program": "dft"}, "notes": ["A learned potential took the relaxation's first steps, and DFT finished it. No distortion of lower symmetry was looked for, except any that an order of spins or orbitals brings, so the crystal may be unstable against one.", "The hull is built from a list of measured and predicted phases of these elements, in the same method. Most of those were relaxed by a learned potential and then loosely by DFT, which in a few left the potential's cell as it was.", "A label such as K1 counts that element's sites, in the structure's order.", "The formation energy is relative to bcc K, hcp Cd and Cl₂ molecules.", "Our list of phases has no other structure of this formula, so none was compared.", "The gap of a halide in r²SCAN+rVV10 is typically 25 to 35% too narrow, by our tests."], "structure": {"cell": {"a": 8.22, "c": 14.843}, "sites": [["K", "4a", 0, 0, 0.25], ["K", "8h", 0.1545, 0.6545, 0], ["Cd", "4b", 0, 0.5, 0.25], ["Cl", "4c", 0, 0, 0], ["Cl", "16l", 0.1628, 0.6628, 0.3545]], "relaxed_in": "r²SCAN+rVV10", "before_relaxation": {"source": "a calculated one from the Alexandria database", "space_group": "I4/mcm", "cell": {"a": 8.524, "c": 15.31}, "sites": [["K", "4a", 0, 0, 0.25], ["K", "8h", 0.1638, 0.6638, 0], ["Cd", "4b", 0, 0.5, 0.25], ["Cl", "4c", 0, 0, 0], ["Cl", "16l", 0.1582, 0.6582, 0.3534]]}}, "values": {"formation_energy_eV_per_atom": -1.972, "energy_above_hull_meV_per_atom": 61, "cohesive_energy_eV_per_atom": 3.16, "band_gap_eV": 3.89, "gap_is_direct": false, "least_direct_gap_eV": 3.95, "density_g_per_cm3": 2.7, "volume_Å3_per_atom": 27.86, "magnetic_order": "none", "dimensions_of_bonding": 3, "is_polar": false, "nearest_neighbours_Å": {"Cd–Cl": 2.45, "K–Cl": 3.03}, "neighbours": {"K1": "10 Cl (8 at 3.45 and 2 at 3.71 Å)", "K2": "8 Cl (2 at 3.03, 2 at 3.11 and 4 at 3.39 Å)", "Cd": "4 Cl at 2.45 Å [CdCl₄ tetrahedron, angles 101 to 114°]", "Cl1": "6 K (4 at 3.11 and 2 at 3.71 Å)", "Cl2": "1 Cd at 2.45 Å and 5 K (1 at 3.03, 2 at 3.39 and 2 at 3.45 Å)"}, "shortest_distances_of_other_pairs_Å": {"K–K": 3.59}, "lowest_mixture_of_other_formulas": [{"formula": "K4CdCl6", "space_group": "R-3c", "share_of_atoms": 0.815, "formation_energy_eV_per_atom": -2.081, "structure_is_from": "the Materials Project"}, {"formula": "KCdCl3", "space_group": "Pnma", "share_of_atoms": 0.185, "formation_energy_eV_per_atom": -1.818, "structure_is_from": "the Materials Project"}], "energy_above_that_mixture_meV_per_atom": 61}, "notes_on_the_results": {"notes": ["No moments survive from a start with parallel spins.", "The band gap is indirect, from the zone-boundary point k = (0, 0, 1) to Γ. The least direct gap lies at Γ. Here k is in the reciprocal axes of the conventional cell."], "on_the_method": {"known_error": "On compounds with a large volume per atom in our tests, it missed measured formation enthalpies by 0.06 eV per atom and volumes by 1.7% on average. Its competing phases and elements may have used any of our builds. Put on one zero, their energies agreed within 0.13 meV per atom in nine of ten, but about one magnetic run in fifty ended in another state."}}, "run_times": {"relaxation_and_ground_state": ["The learned potential PET-MAD, first guess at the structure, which DFT may not use (18 atoms): 14 s on 4 vCPUs (AMD EPYC).", "r²SCAN+rVV10 single point, 2 runs (18 atoms): 20 s (75 k-points) and 27 s (16 k-points, spin-polarised) on 4 vCPUs (Intel Xeon).", "r²SCAN+rVV10 relaxation (18 atoms, 16 k-points, 5 steps): 28 s on 4 vCPUs (Intel Xeon).", "r²SCAN+rVV10 single point with band energies (18 atoms, 16 k-points, bands at 38 k-points): 13 s on 16 vCPUs (Intel Xeon).", "r²SCAN+rVV10 single point with band energies, 2 runs (18 atoms, 16 k-points): 16 s (bands at 6 k-points) and 19 s (bands at 12 k-points) on 4 vCPUs (Intel Xeon).", "Together these used 12 vCPU-minutes."]}}